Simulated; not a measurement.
{"formula": "Cu2Mn3Ti(PO4)6", "space_group": "P1", "property": "orbital make-up of the electronic states", "method": {"name": "r²SCAN+U (U = 3 eV on Cu, 1.7 eV on Mn and 1.4 eV on Ti), with Löwdin's projections of the states", "program": "our DFT code", "known_error": "In our tests on eleven compounds of Cr to Ni, VASP's U, which acts on other orbitals than our DFT code's, gave the d states 1 to 9 points more of the valence edge, in one made the lowest empty state another band's, and moved the d states' centre up by up to 0.4 eV and the anion's p down by up to 0.6 in the five where those were compared, while another choice of orbitals often changes a share by 10 to 60% of itself."}, "notes": ["Our DFT code projects the states on free atoms' orbitals, made orthogonal by Löwdin's method, and our own script averages over energy, so counts and shares are approximate.", "A shell's centre is the mean energy of the middle 80% of its filled states, over all its element's atoms, and its marks are the means around their 10% and 90% points. Its count includes its share of the bonds, so a formally empty shell has one too.", "What a shell has below the lowest energy that is counted, as in the 2s bands of N, O and F, is left out, so its count can be short.", "Energies are from the valence-band top, and states are counted down to −12 eV. A shell may have gaps between its marks, so its centre is a mean and needn't be a level. Weight in a distant band can pull a mark far out, and the centre too.", "The U lowers the filled states of the shell that it acts on and raises the empty ones, so these figures depend on its size.", "The shares of the highest filled and the lowest empty state are means over any states that are degenerate with them. Those within 0.3 eV can differ, since a flatter band nearby can outweigh that state.", "The rest of the states lies in shells that aren't named, such as most elements' outer s, or in no orbital, as between the atoms. Most metals' empty p shells aren't projected on, so their neighbours' counts and shares take in part of that weight.", "The remaining notes are on the crystal's structure and ground state.", "In our tests on ten oxides and oxychlorides of divalent Cu, the gap in r²SCAN with a U missed measured ones by 0.4 eV on average, and was from 1.0 too narrow to 0.4 too wide.", "r²SCAN+U can choose the wrong magnetic order, or give one to a crystal that really has none.", "Where Cu is beyond divalent, the gap and the moments can be false: r²SCAN with a U gave both to LaCuO₃, whose films are paramagnetic metals (Wang et al., arXiv:2504.07369, 2025).", "With a U, an order of the d orbitals can distort a crystal far more than it really does."], "caution": "The crystal's structure or ground state is in some doubt; see the notes after the results.", "structure": {"cell": {"a": 8.121, "b": 8.385, "c": 8.449, "alpha": 116.8, "beta": 92.35, "gamma": 118.28}, "sites": [["Cu", "1a", 0, 0, 0], ["Cu", "1a", 0.4878, 0.9851, 0.4873], ["Mn", "1a", 0.3538, 0.2823, 0.6405], ["Mn", "1a", 0.6262, 0.6942, 0.3324], ["Mn", "1a", 0.8464, 0.2738, 0.1322], ["Ti", "1a", 0.1303, 0.6976, 0.8383], ["P", "1a", 0.0268, 0.7679, 0.2333], ["P", "1a", 0.2448, 0.5073, 0.453], ["P", "1a", 0.4331, 0.1976, 0.9488], ["P", "1a", 0.556, 0.7832, 0.0257], ["P", "1a", 0.7276, 0.4583, 0.5082], ["P", "1a", 0.9481, 0.2029, 0.7444], ["O", "1a", 0.0198, 0.4369, 0.8194], ["O", "1a", 0.0487, 0.8119, 0.0703], ["O", "1a", 0.0896, 0.343, 0.2546], ["O", "1a", 0.1043, 0.1642, 0.6805], ["O", "1a", 0.175, 0.6204, 0.6036], ["O", "1a", 0.2252, 0.0047, 0.9148], ["O", "1a", 0.2257, 0.9131, 0.3874], ["O", "1a", 0.2972, 0.3772, 0.4954], ["O", "1a", 0.3878, 0.8002, 0.9647], ["O", "1a", 0.416, 0.6887, 0.4427], ["O", "1a", 0.4365, 0.1731, 0.7565], ["O", "1a", 0.4516, 0.3973, 0.0929], ["O", "1a", 0.5444, 0.5887, 0.8783], ["O", "1a", 0.547, 0.8047, 0.2155], ["O", "1a", 0.5571, 0.2777, 0.5212], ["O", "1a", 0.5934, 0.1648, 0.9994], ["O", "1a", 0.6707, 0.5838, 0.4643], ["O", "1a", 0.75, 0.0545, 0.5897], ["O", "1a", 0.7627, 0.9829, 0.0668], ["O", "1a", 0.798, 0.3413, 0.3588], ["O", "1a", 0.8785, 0.817, 0.3046], ["O", "1a", 0.8835, 0.6214, 0.7039], ["O", "1a", 0.93, 0.1659, 0.9111], ["O", "1a", 0.9504, 0.5312, 0.1497]], "relaxed_in": "r²SCAN+U (U = 3 eV on Cu, 1.7 eV on Mn and 1.4 eV on Ti)", "starting_structure": "a calculated one from the Materials Project"}, "values": {"filled_shells": {"Cu 3d": {"electrons_per_atom": 9.2, "centre_eV": -4.07, "lower_mark_eV": -6.1, "upper_mark_eV": -2.3}, "Mn 3d": {"electrons_per_atom": 4.8, "centre_eV": -3.94, "lower_mark_eV": -6.9, "upper_mark_eV": -1.0}, "Ti 3d": {"electrons_per_atom": 1.9, "centre_eV": -4.63, "lower_mark_eV": -7.9, "upper_mark_eV": -1.7}, "P 3p": {"electrons_per_atom": 1.0, "centre_eV": -5.74, "lower_mark_eV": -7.3, "upper_mark_eV": -2.7}, "O 2p": {"electrons_per_atom": 5.0, "centre_eV": -3.56, "lower_mark_eV": -7.4, "upper_mark_eV": -1.0}}, "shares_within_0.3_eV_of_the_valence_band_top_percent": {"O 2p": 55, "Mn 3d": 37, "P 3p": 1, "Cu 3d": 1, "the rest": 5}, "shares_within_0.3_eV_of_the_conduction_band_bottom_percent": {"Cu 3d": 37, "O 2p": 28, "Mn 3d": 27, "P 3p": 1, "the rest": 7}, "shares_of_the_highest_filled_state_percent": {"O 2p": 55, "Mn 3d": 38, "P 3p": 1, "the rest": 5}, "shares_of_the_lowest_empty_state_percent": {"Cu 3d": 71, "O 2p": 18, "Mn 3d": 2, "Ti 3d": 1, "P 3p": 1, "the rest": 6}, "other_spins_edge_below_the_valence_band_top_eV": 0.13, "other_spins_edge_above_the_conduction_band_bottom_eV": 0.1, "top_and_bottom_have_opposite_spins": false}, "ground_state": {"method": "r²SCAN+U", "program": "our DFT code", "energy_above_hull_meV_per_atom": 48, "magnetic_order": "ferrimagnetic"}, "notes_on_the_results": {"notes": ["The remaining notes are on the crystal's structure and ground state.", "The crystal's relaxation began in space group R3 with 36 atoms in the primitive cell, and didn't keep that symmetry.", "The electrons with a U may settle in several states, and this is the lowest that a search found in this cell."]}, "run_times": {"this_property": ["Our DFT code, r²SCAN+U single point with density of states (36 atoms, 100 k-points, 576-point k-mesh for the density of states, spin-polarised): 13 min on 16 vCPUs (AMD EPYC)."]}}